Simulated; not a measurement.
{"property": "energy of a planar fault", "host": "GaSb", "host_structure": "zinc-blende", "fault": "coherent twin boundary on (1 1 1)", "series": ["The coherent twin boundary on (1 1 1) in zinc-blende crystals", "Planar faults in zinc-blende GaSb"], "definition": "The energy is the excess over the perfect crystal, for each unit of the fault's area. The twin is a rotated one, which keeps the crystal's polarity.", "method": "r²SCAN, with plane waves and PAW, in a periodic cell of 40 atoms with no vacuum, and two boundaries in its 71 Å. The stacking defines the structure, so none was searched for. The atoms and the cell relaxed along the normal, keeping the threefold symmetry. The plane waves faded out smoothly about a cutoff of 360 eV, with Gaussian smearing of 0.01 eV, and energies are taken to zero width. It was relaxed on 6×6×1 k-points, and its energy is on 11×11×1. The DFT code's search for lower electronic states ran on each final structure, and included magnetic ones. HSE06, PBEsol and LDA repeated it as single points on r²SCAN's structures, at 300, 300 and 300 eV. The structures were scaled by 0.997 for PBEsol and 0.986 for LDA, which brings the pure host to that functional's own volume. HSE06 took the coarser mesh, and its energies add r²SCAN's change from that to the finer one. TASK gave band edges alone. There is no spin–orbit coupling, and no vibration or temperature. Neighbours are listed out to 3.24 Å, or to 1.22 times the nearest one's distance if that is more.", "known_errors": "Against measured intrinsic, I2 and single Shockley faults in 20 semiconductors, the median error was 10% (6 mJ/m²) in r²SCAN, 11% in HSE06, 18% in PBEsol and 29% in LDA. r²SCAN missed by a factor of 1.7 to 4.6 in ZnO, where it was low, and in GaN, InN, BeO, ZnS and ZnSe, where it was high. Other stackings' energies weren't checked. Cells half as long again moved 14 faults' energies by 1.2 mJ/m² (0.5%) on average, and at most by 9 (2.5%).", "fault_energy_mJ_per_m2": {"r2SCAN": 22.8, "HSE06": 20.4, "PBEsol": 21.0, "LDA": 21.7}, "agreement": "The methods agree on the sign. They span 2.4, or 11% of their mean size.", "band_edges": {"about": "These are one-electron levels of the repeated cell, with no exciton. Each shift is from the perfect crystal's edge, aligned by the atoms' potentials midway between faults, and a narrowing over the gap means that the bands overlap. r²SCAN looked for the edges at the crystal's valleys and along lines of the plane's zone, and the other functionals took its best k-points, which are in the cell's first two reciprocal vectors. A share is a level's within 4 Å of a fault's middle, where 20% of the atoms lie. A level that the fault binds weakly or repels depends on the faults' spacing, and on the field that their steps of potential leave between them. A shift away from the gap comes from the repetition, and a lone fault has none. Against 12 measured falls of an exciton's energy at stacking faults, HSE06's narrowing had a median error of 23% (0.03 eV). It was within 15% for six of seven faults in 4H-SiC and 78% too large for the (4,1) fault, and 31 to 52% too small in GaN, ZnO and GaAs. Other boundaries' levels weren't checked. Cells half as long again moved five narrowings by 0.02 eV (14%) on average, and more than doubled 3C-SiC's, which is polar.", "HSE06": {"perfect_gap_eV": 0.764, "narrowing_eV": -0.006, "last_filled_level": {"shift_eV": 0.004, "share_near_a_fault": 0.28, "k_in_the_plane": [0.0, 0.0]}, "first_empty_level": {"shift_eV": 0.01, "share_near_a_fault": 0.17, "k_in_the_plane": [0.0, 0.0]}}, "r2SCAN": {"perfect_gap_eV": 0.42, "narrowing_eV": 0.003, "last_filled_level": {"shift_eV": 0.013, "share_near_a_fault": 0.28, "k_in_the_plane": [0.0, 0.0]}, "first_empty_level": {"shift_eV": 0.011, "share_near_a_fault": 0.18, "k_in_the_plane": [0.0, 0.0]}}, "TASK": {"perfect_gap_eV": 0.866, "narrowing_eV": 0.002, "last_filled_level": {"shift_eV": 0.011, "share_near_a_fault": 0.27, "k_in_the_plane": [0.0, 0.0]}, "first_empty_level": {"shift_eV": 0.009, "share_near_a_fault": 0.17, "k_in_the_plane": [0.0, 0.0]}}, "agreement_on_the_narrowing": "Every method is within 0.01 of zero."}, "rise_in_an_electron's_potential_energy_across_the_fault_towards_the_cation_face_eV": {"r2SCAN": -0.008, "HSE06": -0.008, "PBEsol": -0.008, "LDA": -0.01}, "at_the_fault_r2SCAN": {"energy_for_each_cell_of_the_plane_meV": 23.2, "area_of_that_cell_ang2": 16.28, "on_the_coarser_mesh_mJ_per_m2": 22.5, "expansion_along_the_normal_ang": 0.01, "before_relaxing_mJ_per_m2": 23.7, "layers_by_cubic_or_hexagonal_stacking": "ccccchccccccccchcccc", "nearest_inequivalent_atoms": [{"element": "Ga", "height_ang": -4.88, "stacking": "cubic", "neighbours_ang": "4 Sb at 2.655", "bader_charge_e": 0.38}, {"element": "Sb", "height_ang": -2.22, "stacking": "cubic", "neighbours_ang": "4 Ga at 2.656", "bader_charge_e": -0.38}, {"element": "Ga", "height_ang": -1.34, "stacking": "hexagonal", "neighbours_ang": "3 Sb at 2.657, 1 Sb at 2.672", "bader_charge_e": 0.38}, {"element": "Sb", "height_ang": 1.34, "stacking": "hexagonal", "neighbours_ang": "3 Ga at 2.656, 1 Ga at 2.672", "bader_charge_e": -0.38}, {"element": "Ga", "height_ang": 2.22, "stacking": "cubic", "neighbours_ang": "4 Sb at 2.655", "bader_charge_e": 0.38}, {"element": "Sb", "height_ang": 4.88, "stacking": "cubic", "neighbours_ang": "4 Ga at 2.654", "bader_charge_e": -0.38}]}, "perfect_crystal_r2SCAN": {"space_group": "F-43m (216)", "unstrained_cell_to_which_the_indices_refer": {"a_ang": 6.132, "b_ang": 6.132, "c_ang": 6.132, "alpha": 90.0, "beta": 90.0, "gamma": 90.0}, "bulk_modulus_at_fixed_shape_and_sites_GPa": 54, "unstrained_gap_eV": 0.42, "atoms": [{"element": "Sb", "neighbours_ang": "4 Ga at 2.655", "bader_charge_e": -0.38}, {"element": "Ga", "neighbours_ang": "4 Sb at 2.655", "bader_charge_e": 0.38}]}, "structure_r2SCAN": {"space_group": "P6_3mc (186)", "cell_ang": [[4.336, 0.0, 0.0], [2.168, 3.755, 0.0], [0.0, 0.0, 70.832]], "atoms_ang": ["Ga 0.000 0.000 -0.010", "Sb 0.000 0.000 2.646", "Ga 4.336 2.504 3.530", "Sb 4.336 2.504 6.186", "Ga 2.168 1.252 7.069", "Sb 2.168 1.252 9.725", "Ga 0.000 0.000 10.609", "Sb 0.000 0.000 13.265", "Ga 4.336 2.504 14.149", "Sb 4.336 2.504 16.803", "Ga 2.168 1.252 17.691", "Sb 2.168 1.252 20.363", "Ga 4.336 2.504 21.251", "Sb 4.336 2.504 23.904", "Ga 0.000 0.000 24.787", "Sb 0.000 0.000 27.443", "Ga 2.168 1.252 28.326", "Sb 2.168 1.252 30.983", "Ga 4.336 2.504 31.866", "Sb 4.336 2.504 34.522", "Ga 0.000 0.000 35.406", "Sb 0.000 0.000 38.062", "Ga 2.168 1.252 38.946", "Sb 2.168 1.252 41.602", "Ga 4.336 2.504 42.485", "Sb 4.336 2.504 45.141", "Ga 0.000 0.000 46.025", "Sb 0.000 0.000 48.681", "Ga 2.168 1.252 49.565", "Sb 2.168 1.252 52.219", "Ga 4.336 2.504 53.107", "Sb 4.336 2.504 55.779", "Ga 2.168 1.252 56.667", "Sb 2.168 1.252 59.320", "Ga 0.000 0.000 60.203", "Sb 0.000 0.000 62.859", "Ga 4.336 2.504 63.743", "Sb 4.336 2.504 66.399", "Ga 2.168 1.252 67.282", "Sb 2.168 1.252 69.938"]}, "run_times": ["r²SCAN relaxation of the perfect crystal, in the DFT code (2 atoms): 9 s on 8 vCPUs (AMD EPYC).", "r²SCAN relaxation of a fault, with single points of it and of the perfect crystal, in the DFT code (40 atoms): 371 s on 16 vCPUs (AMD EPYC).", "HSE06 single points on r²SCAN's structures, in the DFT code (40 atoms): 1,260 s on 16 vCPUs (Intel Xeon).", "PBEsol search for the perfect crystal's volume, in the DFT code (2 atoms): 5 s on 8 vCPUs (AMD EPYC).", "PBEsol single points on r²SCAN's structures, in the DFT code (40 atoms): 469 s on 16 vCPUs (Intel Xeon).", "LDA search for the perfect crystal's volume, in the DFT code (2 atoms): 4 s on 8 vCPUs (AMD EPYC).", "LDA single points on r²SCAN's structures, in the DFT code (40 atoms): 185 s on 16 vCPUs (AMD EPYC).", "TASK single points on r²SCAN's structures, in the DFT code (40 atoms): 519 s on 16 vCPUs (Intel Xeon)."]}